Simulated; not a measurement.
{"formula": "Ba2PtSi", "space_group": "R3m", "property": "optical response and colour of a metal", "method": {"name": "r²SCAN+rVV10", "program": "dft", "known_error": "In our tests on 21 metals, its reflectance near 633 nm missed the measured one by 4 percentage points in the median, but by 19 to 28 in copper, TiN and AuAl₂, and in an earlier test by 38 in VN."}, "notes": ["The spectrum is that of independent particles, without local fields or spin–orbit coupling. The free electrons' damping isn't calculated, but taken as 0.1 eV. The transitions between bands are smeared by 0.1 eV, and their lifetimes, which would smooth peaks and dips, are left out.", "A reflectance is a flat surface's at normal incidence, and the colour is that of its mirror reflection in daylight. They and ε are means over polarisations. The film is free-standing and has that mean ε, and the sunlight is AM1.5G. The sphere is far smaller than the wavelength, and a value for a range is a mean over photon energy.", "Local fields would change ε most for light polarised perpendicular to its layers.", "The lowest plasmon is taken as the first energy at which ε₁ rises through zero with an ε₂ under 2, or under 5 if that zero is sharp. The strongest peak of energy loss can lie far higher."], "structure": {"cell": {"a": 4.336, "c": 26.757}, "sites": [["Ba", "3a", 0, 0, 0], ["Ba", "3a", 0, 0, 0.1624], ["Pt", "3a", 0, 0, 0.4145], ["Si", "3a", 0, 0, 0.7479]], "relaxed_in": "r²SCAN+rVV10", "starting_structure": "a calculated one from the Alexandria database"}, "values": {"unscreened_plasma_energy_of_free_electrons_eV": 2.73, "least_unscreened_plasma_energy_over_polarisations_eV": 1.73, "polarisation_of_plasmon_and_onset": "across c", "lowest_plasmon_eV": 7.41, "interband_onset_eV": null, "reflectance_percent": {"450 nm": 39, "550 nm": 46, "633 nm": 54, "650 nm": 55}, "permittivity_at_633_nm": {"ε1": -5.9, "ε2": 8.9}, "interband_ε2": {"0.5 eV": 34, "0.75 eV": 22, "1 eV": 33, "1.25 eV": 23, "1.5 eV": 17, "2 eV": 8.1, "3 eV": 3.5, "5 eV": 4.8}, "plasmonic_quality_−ε1/ε2_at_633_nm": 0.66, "colour_CIELAB": {"L*": 75, "a*": 0, "b*": 10, "C*": 10}, "sunlight_absorbed_by_an_opaque_piece_percent": 48, "daylight_through_a_10_nm_film_percent": 53, "width_of_hyperbolic_range_eV": 0.0, "absorption_of_a_small_sphere_in_water_um2_per_um3": {"400 to 700 nm": 36, "700 to 1350 nm": 6.8}, "mean_interband_ε2_from_800_to_2500_nm": 25}, "ground_state": {"method": "r²SCAN+rVV10", "program": "dft", "energy_above_hull_meV_per_atom": 90, "magnetic_order": "none"}, "notes_on_the_results": {"notes": ["The free electrons' plasma energy is 2.73 eV (3.1 across c and 1.7 along c). The plasmon is given for light polarised across c, where the crystal conducts best. That polarisation's ε₁ first rises through zero at 0.77 eV, but with an ε₂ of 28 that is too damped to count as a plasmon. The lowest zero that is sharp, or has little loss, is the plasmon at 7.41 eV. By axis, the lowest plasmons are: 7.41 eV (a zero at 0.77 eV is too damped) across c and 5.29 eV (a zero at 0.34 eV is too damped) along c.", "Up to 8 eV, the mean ε₂ of the transitions between bands has local peaks of 37 at 0.4 eV, 34 at 1.0 eV and 6.8 at 4.0 eV. For light polarised across c, the ε₂ of the transitions between bands is already over 1 at 0.3 eV, the lowest energy that is looked at, so no onset is given. A clear window, in which it stays under 1 just above the plasmon, is looked for only where the plasmon lies under 5 eV.", "At 633 nm, by axis, ε is −8.5 + 11i across c and −0.70 + 4.8i along c. Depending on the polarisation, it reflects 64% across c and 34% along c, a contrast of 30 points.", "Between 0.5 and 5 eV, a small sphere of it in water absorbs with its most prominent peak at 2.76 eV, where its cross-section for each volume is 58 μm² per μm³ and ε is −2.4 + 3.6i for the polarisation that absorbs most. By 5 eV that cross-section has risen further, to 74. The sphere's plasmon needs ε₁ near −3.5 and a small ε₂.", "From 2.02 eV to 3.05 eV, ε₁ is negative for one polarisation and positive for another, and that is the widest of several such stretches. But to count as hyperbolic it has to be larger in size than ε₂ in both, and no such range is 0.05 eV wide. Within that stretch it comes nearest at 2.36 eV, where ε is −5.5 + 6.1i across c and 3.3 + 4.3i along c.", "The remaining notes are on the crystal's structure and ground state.", "The crystal's relaxation began in space group Cm with 4 atoms in the primitive cell, and ended within 0.03 Å of the higher symmetry of space group R3m."]}, "run_times": {"this_property": ["r²SCAN+rVV10 single point with independent-particle optics (4 atoms, 400 k-points, 200-point k-mesh for the optics, 76 bands, k·p interpolation between the k-points): 41 s on 4 vCPUs (AMD EPYC)."]}}